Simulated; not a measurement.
{"molecule": "GeMe3(NC4H8)", "what": "The cross section and rate for the ionisation of trimethyl(pyrrolidino)germane by electrons, with its polarisability, in the gas", "formula": "C7H17GeN", "ligands": {"Me": "methyl", "NC4H8": "pyrrolidino"}, "about": "Each species is calculated as one molecule in vacuum, in its lowest form found. Molecules are chosen to fill series, and some have never been made.", "series": ["The ions of MMe3(NC4H8), in the gas", "The ions of GeMe3X, in the gas"], "method": {"structure": "The lowest form found of the neutral, a singlet, from starts that the learned potential OrbMol-v2 proposed. It was relaxed in ωB97X-D3(BJ), in PySCF.", "cross_section": "The binary-encounter-Bethe (BEB) model of Kim and Rudd (Phys. Rev. A 50, 3954), a formula with no fitted constant, on the binding and kinetic energies of Hartree–Fock orbitals from PySCF 2.15.1. Those are in def2-TZVP. The level with the largest share (98%) of the orbital that ωB97X-D3(BJ)'s ion lacks is moved to ωB97M-V's vertical ionisation energy, as is any that lies above that, and the others keep Hartree–Fock's energies, which are often too deep. The rates depend strongly on those levels, so they're rougher than the peak. It's the total over all the ions that a collision gives, but leaves out excitation followed by autoionisation. Orbitals of like energies are listed together. Atoms beyond Ne have that basis uncontracted, and SBKJC core potentials, after Huo and Kim (Chem. Phys. Lett. 319, 576). Ionisation from those cores is left out.", "on_G₀W₀'s_levels": "The same sum, on ωB97X-D3(BJ)'s orbitals in that basis, with their binding energies from PySCF's G₀W₀ (density-fitted, by analytic continuation), and with no level moved. Each estimates a band of the photoelectron spectrum, without spin–orbit coupling, though beyond about 20 eV a real band often breaks up into satellites. Levels that DFT puts deeper than 40 eV only keep DFT's energies, and are marked so. A level's make-up is Löwdin's, in the free atoms' orbitals.", "dipole_and_polarisability": "ωB97M-V without its VV10 term, in PySCF, with all electrons in x2c-TZVPPall and diffuse functions. The polarisability is the electronic part alone, from the dipole in small static fields."}, "checks_against_measurements": ["On 13 measured peak cross sections of main-group molecules (etchants, CO2 and halides of Si, Ga, Ge and Sn), BEB on Hartree–Fock's levels is off by a mean of 1.54 Å² (20.6%), and it misses the limits that were set beforehand (20% in values, 50% in their differences, and 85% of those with the right sign). Its mean signed error is -9.8%, and its largest is 3.71 Å². Its differences between related molecules are 38% off, and 10 of the 11 that are clearly not zero have the right sign. On those 13, BEB on G₀W₀'s levels is off by 22.7%, and misses the limits too. On 7 more (alcohols, oxides of nitrogen and C2H2), which are too few to judge, the two are off by 12.5% and 20.6%, or 16.1% and 19.5% with a rough value for SiMe4.", "The rates, and the cross sections away from the peak, aren't checked.", "On 240 measured photoelectron bands up to 20 eV, of 50 small closed-shell molecules with no metal (matched in order), G₀W₀ is off by a mean of 0.24 eV (1.6%) and at most 1.0 eV, which passes the limit of 3% that was set beforehand. On 58 measured first bands of closed shells, many with heavy atoms, G₀W₀ is off by a mean of 0.15 eV (1.3%) and at most 0.5 eV, which passes the limit of 3% that was set beforehand. Radicals' aren't checked.", "On 16 measured polarisabilities (of hydrides, halides, three metallocenes and OsO4), ωB97M-V is off by a mean of 0.31 Å³ (3.6%), which passes the limit of 6% that was set beforehand, as do its trends. It had no case like this one, so this counts as unchecked."], "vertical_ionisation_energy_eV": {"ωB97M-V": 7.78, "PBE0-D3(BJ)": 7.58, "r²SCAN-D4": 7.48, "B2GP-PLYP-D3(BJ)": 7.78}, "Hartree–Fock_orbitals_[binding_eV,kinetic_eV,electrons]": [[9.2, 41.3, 2, "moved to the ionisation energy"], [11.2, 28.8, 4], [12.0, 36.9, 2], [12.2, 30.5, 2], [12.9, 34.7, 4], [13.8, 36.3, 2], [14.6, 26.7, 6], [15.1, 25.3, 8], [15.9, 28.7, 2], [16.2, 24.3, 2], [17.7, 23.8, 2], [18.6, 25.7, 2], [21.3, 36.1, 4], [24.9, 32.9, 4], [25.9, 30.4, 2], [26.3, 37.3, 2], [27.5, 37.8, 2], [32.7, 42.6, 2], [305.2, 435.9, 14], [422.2, 601.9, 2]], "BEB_cross_section_Å²": {"8 eV": 0.0423, "10 eV": 0.458, "12 eV": 1.01, "15 eV": 3.01, "20 eV": 8.4, "30 eV": 16.4, "50 eV": 22.9, "70 eV": 24.3, "100 eV": 23.6, "200 eV": 18.5, "500 eV": 10.8, "1000 eV": 6.5}, "its_peak": {"eV": 73, "Å²": 24.3}, "BEB_rate_coefficient_for_Maxwellian_electrons_m³_per_s": {"kT = 2 eV": {"value": 7e-16, "with_the_methods'_highest_and_lowest_ionisation_energies": [7e-16, 8e-16]}, "kT = 3 eV": {"value": 4.9e-15, "with_the_methods'_highest_and_lowest_ionisation_energies": [4.9e-15, 5.3e-15]}, "kT = 5 eV": {"value": 3.1e-14, "with_the_methods'_highest_and_lowest_ionisation_energies": [3.1e-14, 3.2e-14]}, "kT = 10 eV": {"value": 1.6e-13, "with_the_methods'_highest_and_lowest_ionisation_energies": [1.6e-13, 1.7e-13]}}, "on_G₀W₀'s_levels": {"G₀W₀_levels_[binding_eV,kinetic_eV,electrons,make-up]": [[8.1, 42.7, 2, "67% N 2p"], [10.6, 29.7, 4, "65% C 2p"], [11.1, 37.7, 2, "43% C 2p, 30% N 2p"], [11.6, 31.0, 2, "51% C 2p, 48% H 1s"], [12.0, 35.6, 4, "77% C 2p"], [12.9, 36.5, 2, "49% C 2p, 24% H 1s"], [13.7, 27.5, 6, "58% C 2p, 37% H 1s"], [14.2, 25.6, 8, "59% C 2p, 33% H 1s"], [14.7, 29.8, 2, "56% C 2p, 27% H 1s"], [15.0, 25.1, 2, "61% C 2p"], [16.3, 24.0, 2, "64% C 2p, 24% H 1s"], [17.0, 26.1, 2, "42% C 2p, 20% N 2p"], [18.9, 36.6, 2, "30% C 2s, 29% H 1s"], [19.1, 37.2, 2, "30% C 2p, 25% H 1s"], [22.0, 33.8, 4, "51% C 2s, 38% H 1s"], [22.7, 31.7, 2, "48% C 2s, 31% H 1s"], [23.0, 38.2, 2, "53% C 2s, 23% H 1s"], [23.8, 37.4, 2, "43% C 2s"], [27.6, 42.9, 2, "34% C 2s, 33% N 2s"], [279.3, 435.5, 14, "99% C 1s", "DFT's"], [391.2, 601.4, 2, "100% N 1s", "DFT's"]], "BEB_cross_section_Å²": {"10 eV": 0.348, "12 eV": 1.18, "15 eV": 4.01, "20 eV": 10.3, "30 eV": 19.1, "50 eV": 26.0, "70 eV": 27.2, "100 eV": 26.2, "200 eV": 20.4, "500 eV": 11.8, "1000 eV": 7.08}, "its_peak": {"eV": 70, "Å²": 27.2}, "BEB_rate_coefficient_for_Maxwellian_electrons_m³_per_s": {"kT = 2 eV": 7.6e-16, "kT = 3 eV": 5.8e-15, "kT = 5 eV": 3.7e-14, "kT = 10 eV": 1.9e-13}, "agreement": "Its first level, at 8.10 eV, is 4% above ωB97M-V's vertical ionisation energy. Its peak is 12% above that on Hartree–Fock's levels, and its rate at kT = 3 eV is 18% above theirs."}, "in_ωB97M-V": {"dipole_moment_D": 0.53, "mean_polarisability_Å³": 18.2}, "atoms_in_ωB97X-D3(BJ)_Å": "Ge 0.000 0.000 0.000; C 0.244 -1.783 0.742; H 1.118 -1.803 1.409; H -0.644 -2.083 1.320; H 0.397 -2.525 -0.056; C -0.373 1.310 1.391; H 0.482 1.390 2.079; H -0.566 2.302 0.957; H -1.261 1.012 1.970; C -1.445 -0.011 -1.320; H -2.397 -0.300 -0.846; H -1.574 0.986 -1.767; H -1.233 -0.728 -2.127; C 3.425 0.355 -2.281; C 3.132 1.842 -1.961; C 1.722 1.828 -1.344; N 1.600 0.484 -0.789; C 2.164 -0.393 -1.809; H 3.625 0.183 -3.349; H 4.306 0.007 -1.722; H 3.859 2.230 -1.233; H 3.182 2.486 -2.852; H 1.587 2.591 -0.562; H 0.965 2.024 -2.136; H 1.472 -0.536 -2.668; H 2.386 -1.389 -1.394", "run_times": ["ωB97X-D3(BJ) relaxations of a neutral species, with its vibrations, and its single points in four functionals and with spin–orbit coupling, and its ions at that structure, its Hartree–Fock orbitals and its dipole in small fields, in PySCF (26 atoms): 1,666 s on 8 vCPUs (Intel Xeon).", "ωB97X-D3(BJ) single points of a neutral and its cation, with the neutral's Hartree–Fock orbitals and G0W0 levels, in PySCF (26 atoms): 275 s on 8 vCPUs (Intel Xeon)."]}